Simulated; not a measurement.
{"formula": "InSiO3", "space_group": "P-31m", "property": "point defect", "of": {"defect": "Si vacancy"}, "method": {"name": "HSE06 supercell at one k-point, with the atoms held where r²SCAN left them after a search in PBEsol, and corrected for its size", "program": "VASP 6.6.1, with our DFT code for the band gap and the permittivities, and pydefect 0.10.1 for the correction", "known_error": "This sort of defect wasn't checked systematically, but donors' levels deeper than 0.1 eV were 0.3 eV from measured ones on average, and anion vacancies' 0.5 eV."}, "notes": ["Charges from +2 to −4 were calculated, in a supercell of 80 atoms whose images lie 10.7 Å apart. There, at one mean-value k-point, away from Γ, VASP relaxed 25 defect structures with PBEsol, and then, with r²SCAN, the best at each charge that the defect held. A relaxation stops, often at its first step in the second functional, once it is predicted to gain under 4 meV more in the first or 8 meV in the second, and that gain is counted. One that runs out of steps may have up to 50 meV left. The size correction (after Kumagai and Oba) uses a static permittivity of 7.6 to 9.2 by axis.", "VASP then ran HSE06 on six of the defect's structures and on the perfect cell, with the atoms held. Those are the states that were stable in r²SCAN or might become so, and the hybrid hasn't tested any other charge. The valence-band top is the perfect cell's highest level, moved by r²SCAN's step from its k-point to the true top, and the gap of 4.4 eV is HSE06's by our DFT code.", "Each charge's spin was chosen at a k-point that splits degenerate levels, and in PBEsol unless another came close there, so a higher one may be the true one.", "The remaining notes are on the crystal's structure and ground state.", "The gap in r²SCAN is typically 20 to 30% too narrow, by our tests."], "caution": "Some of these results are doubtful; see the notes after them.", "structure": {"cell": {"a": 4.75, "c": 6.827}, "sites": [["In", "2e", 0, 0, 0.3007], ["Si", "2c", "1/3", "2/3", 0], ["O", "6k", 0.379, 0, 0.1437]], "relaxed_in": "r²SCAN", "starting_structure": "a calculated one from the Alexandria database"}, "values": {"host_band_gap_eV": 4.35, "stable_charges": [1, 0, -1, -2, -3, -4], "further_charges_may_be_stable": true, "transition_levels": [{"charges": "+1/0", "above_valence_band_eV": 0.39, "below_conduction_band_eV": 3.96}, {"charges": "0/-1", "above_valence_band_eV": 0.91, "below_conduction_band_eV": 3.44}, {"charges": "-1/-2", "above_valence_band_eV": 1.87, "below_conduction_band_eV": 2.48}, {"charges": "-2/-3", "above_valence_band_eV": 1.98, "below_conduction_band_eV": 2.37}, {"charges": "-3/-4", "above_valence_band_eV": 2.25, "below_conduction_band_eV": 2.1}]}, "ground_state": {"method": "r²SCAN", "program": "our DFT code", "energy_above_hull_meV_per_atom": 74, "magnetic_order": "none"}, "notes_on_the_results": {"notes": ["As the Fermi level rises through the gap, the defect's charge goes from +1 to 0, then −1, then −2, then −3, then −4. (+1/0) lies 0.39 eV above the valence-band top and 3.96 eV below the conduction-band bottom. (0/−1) lies 0.91 eV above the valence-band top and 3.44 eV below the conduction-band bottom. (−1/−2) lies 1.87 eV above the valence-band top and 2.48 eV below the conduction-band bottom. (−2/−3) lies 1.98 eV above the valence-band top and 2.37 eV below the conduction-band bottom. (−3/−4) lies 2.25 eV above the valence-band top and 2.10 eV below the conduction-band bottom.", "Counting from the valence-band top, the study from r²SCAN's energies, in the same gap, has (+1/0) at 0.44 eV; (0/−1) at 0.93 eV; (−1/−2) at 1.73 eV; (−2/−3) at 2.25 eV; (−3/−4) at 2.57 eV.", "At a charge of 0, with four unpaired electrons and 85% of the atoms' spin on six O, its 6 nearest O (at first 1.78 Å away) move about 0.15 Å outwards. At a charge of −1, with three unpaired electrons and 87% of the atoms' spin on six O, its 6 nearest O (at first 1.78 Å away) move about 0.2 Å outwards. At a charge of +1, with five unpaired electrons and 83% of the atoms' spin on six O, its 6 nearest O (at first 1.78 Å away) move about 0.15 Å outwards. At a charge of −2, with two unpaired electrons and 86% of the atoms' spin on six O, its 6 nearest O (at first 1.78 Å away) move about 0.2 Å outwards. At a charge of −3, with one unpaired electron and 73% of the atoms' spin on two O, its 6 nearest O (at first 1.78 Å away) move about 0.25 Å outwards.", "At a charge of 0, HSE06 leaves a force of 0.7 eV/Å, net of any in the perfect cell, on an atom, so that state might gain up to some tenths of an eV by relaxing.", "The study in r²SCAN has these doubts, which the hybrid hasn't tested. Two or more of the vacancy's holes can bond the anions around it in many ways, and the search began from few of those. In our tests on cations' vacancies a wider one lowered some states by over 1 eV, and changed the stable charges of 25 of 38, mostly by adding a positive one low in the gap. So at the charges that hold that many holes the energy may be too high, and a stable charge or a level may be missing or wrong.", "The charge −2 is stable by only 0.05 eV, which is within this method's error, so it may not be stable at all. In the study in r²SCAN, the last hole at a charge of +1 is bound hardly more deeply, if at all, than one that traps itself in the perfect crystal, which gains 0.32 eV with its self-interaction avoided. So it may belong or pass to the host, and that charge may not be stable. HSE06 often makes so wide a gap too narrow, by a few tenths of an eV or, in the widest, by over 2 eV, so levels may lie further from one edge or both than is given, and one just inside the true gap may be missed.", "The remaining notes are on the crystal's structure and ground state.", "The crystal's relaxation began in space group P-1 with 10 atoms in the primitive cell, and ended within 0.03 Å of the higher symmetry of space group P-31m."]}, "run_times": {"this_property": ["Our DFT code, r²SCAN single point, 2 runs (10 atoms): 4 s (75 k-points) and 8 s (288 k-points) on 4 vCPUs.", "Our DFT code, HSE06 single point with band energies (10 atoms, 45 k-points, bands at 5 k-points): 41 s on 16 vCPUs (AMD EPYC).", "Our DFT code, r²SCAN single point with band energies (10 atoms, 144 k-points, bands at 4 k-points): 11 s on 4 vCPUs (Intel Xeon 6975P-C).", "Our DFT code, r²SCAN DFPT Γ-point phonons, permittivity and Born charges with their ground state (10 atoms, 75 k-points, further k-points of its own for the field's response): 18 s on 16 vCPUs (AMD EPYC).", "pydefect, finite-size charge corrections, 31 runs: 2 to 4 s each on 4 vCPUs, summing to 76 s.", "Its runs, timed or not, include those on the perfect crystal, and the semilocal search for the defect's structures."]}}